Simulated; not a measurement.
{"material": "amorphous Zr₈₀Co₂₀", "nominal_atomic_percent": {"Co": 20.0, "Zr": 80.0}, "how_its_cells_were_made": "The learned potential PET-OMat-S 1.0 cooled 6 melts of about 100 atoms (starting temperature 1800 to 2100 K) at 14 to 44 K/ps, with its pressure corrected to DFT's, to 45% of their starting temperature, and then to 300 K in a few ps. VASP, in r²SCAN at one k-point, with collinear spin from a ferromagnetic start, then relaxed each glass's atoms and volume at 0 K. So fast a quench leaves more disorder than a real glass has, and the composition may really crystallise or unmix.", "cell": "Number 3 of 6. One cell's values scatter about the glass's.", "atoms_in_the_cell": {"Co": 20, "Zr": 80}, "structure": {"method": "A learned potential's quench, relaxed in r²SCAN by VASP.", "cubic_cell_side_angstrom": 12.695, "positions_angstrom": {"Co": [[3.03, 3.39, 1.72], [12.5, 7.53, 4.34], [9.72, 9.88, 9.95], [2.87, 3.6, 4.16], [2.31, 1.39, 3.02], [9.66, 4.97, 1.76], [10.29, 12.41, 1.63], [2.74, 8.29, 8.13], [12.1, 5.95, 8.69], [5.8, 7.79, 10.42], [4.45, 7.24, 1.39], [0.75, 1.07, 8.02], [6.86, 11.06, 0.03], [6.64, 2.4, 3.3], [5.23, 11.43, 1.72], [6.49, 3.64, 11.21], [8.7, 11.96, 6.43], [7.83, 8.38, 8.67], [11.85, 1.56, 0.88], [5.72, 12.39, 9.32]], "Zr": [[11.41, 2.13, 4.88], [5.24, 7.57, 7.91], [9.55, 4.36, 6.93], [4.32, 12.21, 11.74], [2.32, 5.18, 0.2], [2.98, 11.77, 4.29], [11.68, 12.47, 6.55], [4.61, 9.44, 2.84], [9.6, 1.74, 12.08], [6.8, 10.6, 7.45], [0.58, 3.33, 2.63], [1.83, 8.36, 0.5], [4.21, 2.81, 12.02], [1.0, 4.95, 5.2], [6.22, 11.95, 4.44], [6.89, 10.31, 10.36], [9.61, 11.77, 4.08], [9.82, 7.63, 3.68], [1.4, 9.42, 3.14], [7.99, 2.89, 9.53], [11.2, 9.88, 2.08], [12.58, 6.62, 2.09], [5.48, 5.84, 12.28], [10.11, 1.71, 7.87], [8.72, 5.04, 12.04], [1.51, 3.62, 10.22], [11.28, 6.86, 6.48], [10.86, 4.86, 3.94], [1.66, 1.6, 0.27], [11.98, 11.41, 9.47], [4.58, 1.14, 2.01], [0.17, 8.63, 8.5], [9.04, 12.29, 9.4], [0.04, 12.56, 3.06], [7.08, 3.26, 1.04], [7.28, 6.71, 1.76], [7.82, 4.68, 4.04], [8.37, 1.78, 5.0], [12.5, 11.9, 12.65], [10.76, 4.22, 9.92], [3.24, 7.43, 10.61], [4.74, 2.13, 5.02], [3.99, 12.67, 7.03], [9.46, 11.21, 12.3], [4.35, 4.92, 9.51], [7.32, 5.85, 9.45], [7.64, 0.28, 1.85], [1.82, 5.87, 8.15], [12.06, 1.52, 10.35], [10.32, 7.11, 0.51], [5.83, 7.16, 4.31], [3.94, 5.48, 5.84], [4.98, 9.18, 12.54], [4.96, 4.54, 2.82], [4.05, 10.29, 9.01], [11.77, 9.2, 11.59], [6.46, 4.06, 6.87], [8.01, 6.89, 6.53], [2.75, 6.44, 3.06], [1.56, 1.5, 5.46], [2.81, 3.11, 7.42], [6.98, 0.91, 7.4], [4.52, 9.62, 5.85], [6.83, 0.76, 11.49], [1.8, 10.24, 10.83], [10.1, 7.33, 9.62], [2.28, 0.43, 9.77], [1.99, 8.01, 5.75], [7.87, 9.83, 1.95], [4.95, 2.11, 9.18], [9.86, 2.35, 2.35], [7.82, 9.39, 4.99], [12.0, 9.82, 5.23], [8.02, 8.22, 11.82], [1.6, 11.01, 7.12], [12.48, 3.44, 7.57], [2.61, 11.46, 1.33], [9.85, 9.77, 7.44], [0.13, 6.43, 11.11], [11.74, 4.0, 0.15]]}}, "density": {"method": "The volume that VASP's r²SCAN gave after the learned potential's quench.", "known_error": "Against 31 measured amorphous metals it was 3% high on average, and its root-mean-square error in a change was 9%.", "g_per_cm3": 6.88}}